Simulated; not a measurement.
{"formula": "C6H10S2", "space_group": "P2_1/c", "property": "band gap", "method": {"name": "HSE06, without phonons or spin–orbit coupling, but for the values that name the coupling", "program": "dft", "known_error": "In our tests on crystals of molecules or rare-gas atoms, HSE06's gap was 2 to 4.6 eV narrower than our G₀W₀'s and 3.8 narrower than one measured band gap, though 0.3 above one edge of absorption."}, "notes": ["Coordinates of k are in the reciprocal axes of the conventional cell."], "values": {"band_gap_eV": 4.52, "gap_type": "direct", "valence_top_at": "zone-boundary point k = (0.5, 0, 0)", "conduction_bottom_at": "zone-boundary point k = (0.5, 0, 0)", "least_direct_gap_eV": 4.52, "band_gap_with_spin_orbit_eV": 4.52}, "structure": {"cell": {"a": 5.243, "b": 13.642, "c": 11.258, "beta": 111.14}, "sites": [["C", "4e", 0.0192, 0.1402, 0.0709], ["C", "4e", 0.1556, 0.6599, 0.5632], ["C", "4e", 0.157, 0.0675, 0.6992], ["C", "4e", 0.2497, 0.0886, 0.1042], ["C", "4e", 0.2904, 0.0626, 0.6187], ["C", "4e", 0.4241, 0.1485, 0.5858], ["H", "4e", 0.0461, 0.6729, 0.3565], ["H", "4e", 0.0578, 0.0039, 0.7211], ["H", "4e", 0.1011, 0.614, 0.6296], ["H", "4e", 0.1463, 0.1362, 0.7461], ["H", "4e", 0.3162, 0.0556, 0.0324], ["H", "4e", 0.2979, -0.006, 0.5708], ["H", "4e", 0.3734, 0.6503, 0.5806], ["H", "4e", 0.3769, 0.077, 0.203], ["H", "4e", 0.3685, 0.6322, 0.9105], ["H", "4e", 0.4306, 0.2117, 0.6459], ["S", "4e", 0.1422, 0.7103, 0.1068], ["S", "4e", 0.2551, 0.1854, 0.4174]], "relaxed_in": "r²SCAN+rVV10", "starting_structure": "a measured one from the Crystallography Open Database"}, "ground_state": {"method": "r²SCAN+rVV10", "program": "dft", "energy_above_hull_meV_per_atom": 161, "band_gap_eV": 3.62, "magnetic_order": "none"}, "notes_on_the_results": {"notes": ["Spin–orbit coupling doesn't change the gap in r²SCAN on this structure, and so is taken not to change HSE06's.", "The remaining notes are on the crystal's structure and ground state.", "Its volume ends 7% smaller than in the measured structure from which it began. The calculation leaves out thermal and zero-point expansion."]}, "run_times": {"this_property": ["HSE06 single point with band energies (72 atoms, 8 k-points, bands at 4 k-points): 35 s on 32 vCPUs (Intel Xeon).", "r²SCAN single point, 2 runs (72 atoms): 5 s (20 k-points) and 25 s (56 k-points) on 16 vCPUs.", "r²SCAN single point with band energies, 3 runs (72 atoms, 20 k-points): from 13 s (bands at 47 k-points) to 23 s (bands at 10 k-points) on 16 vCPUs, summing to 57 s.", "r²SCAN+SOC single point with band energies (72 atoms, 20 k-points, with a search for the band edges over many further k-points): 1.9 min on 16 vCPUs (Intel Xeon).", "Together these used 73 vCPU-minutes.", "Of these, the runs added for a study of the band edges with spin–orbit coupling (methods run: r²SCAN, r²SCAN+SOC) used 54 vCPU-minutes.", "A calculation may also rest on runs that weren't added for it."]}}